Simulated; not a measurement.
{"material": "amorphous Hf₈₈Al₁₂ oxynitride with 41% N", "nominal_atomic_percent": {"Al": 4.6, "Hf": 33.72, "N": 25.29, "O": 36.39}, "how_its_cells_were_made": "The learned potential PET-MAD-S 1.6 cooled 6 melts of about 100 atoms (starting temperature 4400 to 4500 K) at 97 to 290 K/ps, with its pressure corrected to DFT's, to 45% of their starting temperature, and then to 300 K in a few ps. VASP, in r²SCAN+rVV10 without spin, then relaxed each glass's atoms and volume at 0 K. Springs kept the hot anions from pairing. So fast a quench leaves more disorder than a real glass has, and the composition may really crystallise or unmix.", "cell": "Number 3 of 6. One cell's values scatter about the glass's.", "atoms_in_the_cell": {"Al": 5, "Hf": 33, "N": 25, "O": 36}, "structure": {"method": "A learned potential's quench, last relaxed in r²SCAN+rVV10 by our DFT code.", "cubic_cell_side_angstrom": 10.715, "positions_angstrom": {"Al": [[2.97, 2.48, 3.8], [6.8, 8.93, 9.72], [9.95, 10.63, 2.65], [2.3, 7.55, 3.91], [5.18, 7.74, 3.72]], "Hf": [[4.14, 5.48, 6.07], [0.64, 1.34, 5.48], [5.6, 3.68, 9.34], [7.56, 5.45, 4.76], [1.16, 5.68, 8.35], [0.93, 6.76, 1.3], [6.56, 0.17, 7.21], [1.55, 9.39, 8.16], [1.1, 0.54, 0.26], [5.29, 6.38, 0.58], [9.88, 9.11, 5.26], [4.66, 4.75, 3.17], [2.85, 3.86, 0.34], [5.35, 1.83, 1.24], [10.64, 5.94, 4.93], [0.27, 3.67, 2.46], [3.09, 2.09, 8.11], [9.61, 0.43, 7.84], [4.0, 10.0, 5.75], [9.6, 8.59, 9.69], [4.3, 7.44, 8.55], [8.22, 7.74, 1.91], [2.83, 10.22, 2.82], [7.27, 10.25, 3.91], [5.58, 2.7, 6.02], [7.29, 7.94, 6.75], [8.51, 3.4, 7.7], [4.11, 10.12, 9.98], [8.04, 0.84, 0.0], [7.64, 4.27, 1.69], [8.59, 5.86, 9.81], [8.51, 2.48, 4.62], [10.62, 3.41, 9.96]], "N": [[9.84, 7.33, 0.51], [4.14, 3.55, 4.85], [7.25, 6.12, 0.67], [8.77, 7.07, 5.61], [9.1, 9.08, 3.25], [1.15, 2.56, 0.76], [5.22, 8.19, 10.4], [7.96, 7.66, 8.78], [4.6, 1.0, 6.86], [2.47, 0.38, 9.04], [0.58, 5.63, 2.92], [1.74, 5.54, 10.64], [9.31, 2.0, 9.34], [9.94, 4.79, 8.58], [0.03, 10.23, 9.43], [9.6, 2.06, 6.51], [4.19, 2.4, 10.15], [5.65, 6.18, 4.65], [5.99, 9.44, 5.51], [3.7, 8.81, 4.02], [7.32, 3.86, 6.07], [9.53, 0.63, 4.27], [0.44, 10.27, 6.56], [5.25, 4.15, 1.24], [8.37, 9.79, 6.59]], "O": [[9.48, 4.43, 0.59], [3.02, 6.16, 7.65], [6.87, 1.27, 5.19], [5.56, 6.78, 7.15], [6.51, 8.54, 2.87], [2.96, 6.09, 4.61], [4.47, 6.66, 2.38], [9.09, 2.97, 2.63], [9.51, 4.32, 4.72], [2.87, 3.85, 2.44], [6.74, 2.16, 8.04], [9.71, 0.56, 1.04], [7.32, 4.63, 8.95], [2.82, 8.51, 9.54], [5.64, 9.39, 8.29], [0.38, 7.63, 8.5], [3.05, 10.54, 0.85], [4.62, 5.51, 9.61], [3.98, 1.39, 2.71], [3.23, 8.78, 7.04], [6.72, 3.84, 3.47], [7.87, 10.5, 8.95], [7.98, 9.25, 0.35], [0.91, 5.29, 6.43], [4.57, 3.77, 7.54], [7.11, 2.64, 0.35], [1.83, 3.58, 9.01], [2.6, 0.56, 4.61], [1.16, 2.58, 3.88], [0.78, 7.88, 4.81], [0.96, 10.64, 2.3], [5.87, 0.29, 10.65], [1.84, 2.3, 6.65], [6.87, 0.76, 2.36], [1.95, 8.18, 2.26], [8.31, 5.95, 2.94]]}}, "density": {"method": "The volume that VASP's r²SCAN+rVV10 gave after the learned potential's quench.", "known_error": "It was 4% from the measured density (root mean square) in 45 oxide glasses and dense films.", "g_per_cm3": 9.38}, "thermal_conductivity": {"method": "Calculated by the harmonic theory of Allen and Feldman, in r²SCAN+rVV10 without spin, by our plane-wave PAW DFT code. That relaxed the cell's atoms again at its volume, to 0.003 eV/Å, and found its force constants by perturbation theory, at 500 eV and Γ. They were interpolated to 4×4×4 wavevectors, with the long-ranged forces of the Born charges. A mode's diffusivity sums its couplings to the others by the heat flux, and we gave that sum's delta function a Gaussian's standard deviation of 1.2 meV, which is four spacings of the lower half of the modes. The modes have Bose–Einstein statistics, and the structure is frozen at every temperature. Anharmonicity, the long free paths of sound waves, any electrons' heat and a film's interfaces are left out.", "known_error": "It usually reads low, and it failed its check on films. For about 55 bulk oxide glasses at room temperature, it gave a median 0.8 of the measured value, and 0.65 to 1.1 for eight in ten. About a quarter of those were measured as diffusivities, which we multiplied by our own heat capacities. For 19 oxide and nitride films the median was 0.8 too, but that range was 0.5 to 1.6, and it predicted the changes between one laboratory's films no better than assuming none. In–Zn and In–Ga–Zn oxides read 0.45 to 0.75, and no oxide of Hf or Zr could be checked. Other temperatures are nearly unchecked, and the cold values can be much lower still, as Si₃N₄'s was at 100 K.", "cautions": ["Some of these results are doubtful; see the notes after them."], "at_300_k_w_per_m_k": 0.817, "along_x_y_and_z_at_300_k_w_per_m_k": [0.806, 0.806, 0.84], "by_temperature_w_per_m_k": {"100 K": 0.404, "150 K": 0.552, "200 K": 0.667, "250 K": 0.754, "300 K": 0.817, "400 K": 0.899, "500 K": 0.945, "600 K": 0.973}, "notes_on_the_results": {"cautions": ["In this cell, some interpolated modes away from Γ are imaginary, and are left out."]}}, "dielectric_response": {"method": "Perturbation theory in r²SCAN+rVV10 by our DFT code, on a shifted 2×2×2 mesh, with the ions' part from the harmonic modes at Γ. One soft mode can dominate that part in a cell.", "known_error": "These weren't themselves checked against measurements. In 356 oxide cells both constants were a median 2% above those of a method in VASP, whose static constant erred by about 25% against measured oxides. That one was 1.6 to 1.8 times too high for five of nine films with much La or Zr, and only 0.4 to 0.6 of the four highest measured constants, those of Nb₂O₅, SrTa₂O₆, LaLuO₃ and a bismuth borate.", "electronic_dielectric_constant": 5.58, "static_dielectric_constant": 34.5, "mean_born_charges_e": {"Al": 3.08, "Hf": 4.85, "N": -3.21, "O": -2.64}}, "notes_on_the_results": {"remarks": ["2 of the 6 melts showed Bragg peaks at first, and ended amorphous only when cooled again, faster."]}, "run_times": ["r²SCAN+rVV10 relaxation, perturbation theory with a field and Allen–Feldman sums in our DFT code (99 atoms): 813 s on 16 vCPUs (AMD EPYC)."]}